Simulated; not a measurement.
{"formula": "CaBi2", "space_group": "Cmcm", "property": "sound speeds, the Debye temperature, and rough estimates of the thermal conductivity", "method": {"name": "Christoffel's equation for sound, starting from the crystal as relaxed in optB86b-vdW", "program": "VASP 6.6.1", "run_in": "optB86b-vdW", "by_quantity": ["Debye temperature, longitudinal speed of sound, transverse speed of sound: optB86b-vdW, from the elastic constants"], "in_general": "The elastic constants, from strained cells in the ground state's own method, give the speeds and the Debye temperature. Cahill's model gives the conductivity of a glass, and Slack's formula a rough one for the crystal, with no scattering calculated and the anharmonicity guessed from Poisson's ratio. In our test on 51 measured crystals, with r²SCAN's elastic constants, Slack's was typically off by a factor of 2.6, either way. The ground state's own program gives the stresses. Our own scripts fit the elastic constants to them, and apply the published formulas."}, "values": {"longitudinal_sound_speed_of_a_polycrystal_in_km/s": 2.88, "shear_sound_speed_of_a_polycrystal_in_km/s": 1.56, "Debye_mean_of_the_sound_speeds_in_km/s": 1.72, "highest_sound_speed_in_any_direction_in_km/s": 3.29, "lowest_sound_speed_in_any_direction_in_km/s": 1.26, "acoustic_impedance_of_a_polycrystal_in_MRayl": 24.0, "Debye_temperature_from_the_elastic_constants_in_K": 164, "least_lattice_thermal_conductivity_at_300_K_by_Cahill's_model_in_W/(m_K)": 0.34, "lattice_thermal_conductivity_at_300_K_by_Slack's_formula_in_W/(m_K)": null}, "structure": {"cell": {"a": 4.735, "b": 17, "c": 4.536}, "sites": [["Ca", "4c", 0, 0.0986, 0.25], ["Bi", "4c", 0, 0.4342, 0.25], ["Bi", "4c", 0, 0.742, 0.25]], "relaxed_in": "optB86b-vdW", "starting_structure": "a measured one from the Crystallography Open Database"}, "notes_on_the_results": {"notes": ["Sound, from the elastic constants by VASP's optB86b-vdW: in a polycrystal 2.88 km/s lengthwise and 1.56 in shear, from a bulk modulus of 42.4 GPa, a shear modulus of 20.2 GPa and a density of 8.33 g/cm³. Its acoustic impedance is 24.0 MRayl.", "The three waves' speeds in km/s are 2.96, 1.97 and 1.40 along a; 2.69, 1.61 and 1.40 along b; 2.89, 1.97 and 1.61 along c. Over all directions they range from 1.26 to 3.29.", "Debye temperature: 164 K, from a mean speed of 1.72 km/s, which is over the single crystal's directions and weights the slowest waves most.", "Cahill's model gives 0.34 W/(m K) at 300 K for the conductivity that its lattice would have as a glass, which is roughly the least that it could have.", "In optB86b-vdW it is a metal, whose electrons carry and scatter heat, so Slack's estimate is left out."]}, "run_times": {"this_calculation": ["The learned potential PET-OMat, finite-difference Hessian to precondition DFT's relaxation, 6 runs (6 atoms): 8 to 10 s each on 4 vCPUs (Intel Xeon), summing to 51 s.", "VASP, optB86b-vdW relaxation in a fixed cell for the elastic constants, 6 runs (6 atoms, 2,940 k-points): from 48 min (3 steps) to 79 min (4 steps) on 16 vCPUs, summing to 6.1 h.", "Together these used 98 vCPU-hours."]}}